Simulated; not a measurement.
{"formula": "K4TlNp3O12", "space_group": "Im-3m", "property": "Bader charges", "method": {"name": "r²SCAN+U (U = 1 eV on Np), with Bader's analysis of the density", "program": "our DFT code", "known_error": "In our tests on over 100 crystals, our DFT code's and VASP's mean charges of an element differed by 0.01 e in the median, and by about 0.3 e at most, in perchlorates, where our DFT code's match a calculation with all the electrons."}, "notes": ["Sites are numbered by element in the order of the structure's list, and are given only where an element's atoms differ by 0.05 e or more.", "A Bader charge is not an oxidation state: in a salt it's usually smaller, and in an alloy it also counts how the atoms share the space.", "Our own script averages the atoms' charges, and gives any maximum of the density on a bond between two like atoms of a non-metal or metalloid to those atoms.", "Electrons between the atoms, as in an electride, count as an atom's unless the density has a maximum there.", "The values leave out spin–orbit coupling.", "The remaining notes are on the crystal's structure and ground state.", "The ground state's moments on neptunium are the spins alone, without the orbital moments that spin–orbit coupling brings. The real moments on neptunium, and their order, may be quite different, or they may vanish.", "r²SCAN+U can choose the wrong magnetic order, or give one to a crystal that really has none."], "caution": "The crystal's structure or ground state is in some doubt; see the notes after the results.", "structure": {"cell": {"a": 8.6}, "sites": [["K", "8c", 0.25, 0.25, 0.25], ["Tl", "2a", 0, 0, 0], ["Np", "6b", 0, 0.5, 0.5], ["O", "12d", 0.25, 0, 0.5], ["O", "12e", 0.276, 0, 0]], "relaxed_in": "r²SCAN+U (U = 1 eV on Np)", "starting_structure": "a calculated one from the Alexandria database"}, "values": {"mean_charges_e": {"K": 0.87, "Tl": 1.31, "Np": 2.81, "O": -1.1}, "charges_of_unlike_sites_e": {"O1": -1.15, "O2": -1.05}, "mean_basin_volumes_Å3": {"K": 18.7, "Tl": 18.8, "Np": 14.1, "O": 15.2}}, "ground_state": {"method": "r²SCAN+U", "program": "our DFT code", "energy_above_hull_meV_per_atom": 23, "magnetic_order": "antiferromagnetic"}, "notes_on_the_results": {"notes": ["The remaining notes are on the crystal's structure and ground state.", "The crystal comes out as a metal with its U, which suits insulators: a U favours moments, and an order of charges or orbitals that would open a gap can be missed.", "Spin–orbit coupling takes the ground state's density of states at the Fermi level from 0.02 to 0.08 per eV per atom."]}, "run_times": {"this_property": ["Our DFT code, r²SCAN+U single point with Bader charges (40 atoms, 128 k-points, spin-polarised): 55 s on 16 vCPUs (Intel Xeon)."]}}